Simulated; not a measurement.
{"formula": "CaCo12B6", "space_group": "R-3m", "property": "magnetocrystalline anisotropy and orbital moments", "method": {"name": "r²SCAN with spin–orbit coupling, in the projected form, by second variation, summed by tetrahedra, without the spins' canting", "program": "dft", "known_error": "On 20 ferromagnetic metals in our tests, given their measured structures and orders, it had the measured easy direction for 16 and the anisotropy constant within a factor of two for 10, but another order can reverse its sign. r²SCAN has no unique form for spins that can tilt. On 60 random magnets with small cells, in the DFT code but with smearing, older PAW data and coarser k-meshes, the spin–orbit part in its multicollinear form, which we trust less, differed from the projected form's by a median of 21%, and had the other sign for 6."}, "notes": ["The anisotropy field is 2K/M, the magnetic hardness is √(K/μ₀M²), and the bound on the energy product is for a coercivity as large as that field.", "The anisotropy is for 0 K, and includes the dipolar energy. We haven't tested the orbital moments against measurements.", "An element's sites are numbered as they come in the structure.", "The remaining notes are on the crystal's structure and ground state.", "r²SCAN puts the magnetic metals Cr, Fe and Co too low in energy beside many of their compounds, so one that has been made can seem unstable, most of all where that element is among its competing phases.", "r²SCAN can give a metal moments that are too large, or that the real one lacks, and can choose the wrong order."], "caution": "The crystal's structure or ground state is in some doubt; see the notes after the results.", "structure": {"cell": {"a": 9.36, "c": 7.39}, "sites": [["Ca", "3a", 0, 0, 0], ["Co", "18g", 0.3679, 0, 0.5], ["Co", "18h", 0.0914, 0.9086, 0.3694], ["B", "18h", 0.1487, 0.8513, 0.6202]], "relaxed_in": "r²SCAN", "starting_structure": "a calculated one from the Open Quantum Materials Database"}, "values": {"anisotropy_constant_MJ_per_m3": 0.057, "anisotropy_energy_meV_per_magnetic_atom": 0.0055, "easy_axis": "c", "direction_is_clear_of_the_k_point_error": true, "anisotropy_field_T": 0.22, "magnetic_hardness_parameter": 0.41, "bound_on_the_energy_product_kJ_per_m3": 76, "spin_magnetisation_T": 0.66, "orbital_moments_μB": {"spins along c": {"Co1": 0.024, "Co2": 0.054}, "spins along a": {"Co1": 0.017, "Co2": 0.059}}}, "ground_state": {"method": "r²SCAN", "program": "dft", "energy_above_hull_meV_per_atom": 33, "magnetic_order": "ferromagnetic", "kind_of_order_is_decided_in_this_method": false}, "notes_on_the_results": {"notes": ["Spin–orbit coupling is added to the collinear state by second variation. In r²SCAN the spin moments within atomic spheres are Ca −0.05, Co1 0.57, Co2 1.39, B −0.07 μB.", "The easy axis is c. Spins at right angles to it, along a, cost 0.0055 meV per magnetic atom more, so K = 0.057 MJ/m³, to within about 0.016 from the k-points and how they are summed.", "In meV per magnetic atom, the energy along a less that along c is made of +0.0074 from spin–orbit coupling in second variation with smearing, +0.0012 from removing the smearing and −0.0031 from the dipolar fields between the atoms (without a sample's shape). Half the change in each element's spin–orbit energy is Ca +0.0001, Co +0.0050, B +0.0000. That splits what two elements cause together equally between them, and would add up to the first part if second order were exact.", "Orbital moments are means over a site's atoms, projected on orthogonalised (Löwdin) atomic orbitals, in second variation, and positive where parallel to the atom's spin.", "The dipolar part is summed over the spin density of the run without spin–orbit coupling. It leaves out each atom's field on itself, taking an atom to be all the points that lie nearest to it. With touching spheres as the atoms, it would be −0.0027 meV per magnetic atom, in place of −0.0031.", "In its projected form, r²SCAN sees the spin density only along the direction that is being tested, so a tilt of the spins away from that direction has no exchange field. Symmetry lets the spins cant when they lie along some of these directions. The projected form leaves out the energy of that canting, which can exceed the whole anisotropy, and reverse its sign.", "The finest k-mesh has 1,664 points. The directions' energies are summed on it by tetrahedra, which have no smearing but converge more slowly with the k-mesh. The density, the spin and orbital moments and the elements' shares have a Gaussian smearing of 0.1 eV. The PAW data and the cutoff, of 561 eV, are the defaults of the DFT code.", "The remaining notes are on the crystal's structure and ground state.", "The magnetic order is undecided, since the lowest states are too close to rank with confidence."]}, "run_times": {"this_property": ["r²SCAN single point (19 atoms, 208 k-points, spin-polarised): 57 s on 4 vCPUs (Intel Xeon).", "NumPy and SciPy, dipolar sum over the spin density: 14 s on 4 vCPUs (Intel Xeon).", "r²SCAN single point with force-theorem magnetic anisotropy, continued from the converged state (19 atoms, 208 k-points, 1,664-point k-mesh for the non-self-consistent bands, spin-polarised): 9.1 min on 4 vCPUs (Intel Xeon).", "Together these used 41 vCPU-minutes."]}}